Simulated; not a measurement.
{"formula": "ZrNi15Si4", "space_group": "P4/mmm", "property": "relaxed structure and formation energy", "method": {"name": "r²SCAN", "program": "dft", "known_error": "On alloys and other crystals with few anions or none in our tests, it missed measured formation enthalpies by 0.05 eV per atom and volumes by 1.5% on average. Its competing phases and elements may have used any of our builds. Put on one zero, their energies agreed within 0.13 meV per atom in nine of ten, but about one magnetic run in fifty ended in another state."}, "notes": ["A learned potential took the relaxation's first steps, and DFT finished it. No distortion of lower symmetry was looked for, except any that an order of spins or orbitals brings, so the crystal may be unstable against one.", "The hull is built from a list of measured and predicted phases of these elements, in the same method. Most of those were relaxed by a learned potential and then loosely by DFT, which in a few left the potential's cell as it was.", "In our tests the cohesive energies of 22 transition metals missed by 0.4 eV per atom on average, and a compound carries its elements' errors in proportion.", "The states at the Fermi level are averaged over about 0.1 eV.", "A label such as Ni1 counts that element's sites, in the structure's order.", "The formation energy is relative to ω-Zr (lower in r²SCAN than its usual form), ferromagnetic fcc Ni and diamond Si.", "Our list of phases has no other structure of this formula, so none was compared."], "structure": {"cell": {"a": 3.534, "c": 17.419}, "sites": [["Zr", "1a", 0, 0, 0], ["Ni", "1c", 0.5, 0.5, 0], ["Ni", "2e", 0, 0.5, 0.5], ["Ni", "2h", 0.5, 0.5, 0.2087], ["Ni", "2h", 0.5, 0.5, 0.4025], ["Ni", "4i", 0, 0.5, 0.1122], ["Ni", "4i", 0, 0.5, 0.3051], ["Si", "2g", 0, 0, 0.2081], ["Si", "2g", 0, 0, 0.4029]], "relaxed_in": "r²SCAN", "before_relaxation": {"source": "a guess, made by putting other elements into a known structure and scaling its cell", "space_group": "P4/mmm", "cell": {"a": 3.526, "c": 17.431}, "sites": [["Zr", "1a", 0, 0, 0], ["Ni", "1c", 0.5, 0.5, 0], ["Ni", "2e", 0, 0.5, 0.5], ["Ni", "2h", 0.5, 0.5, 0.2063], ["Ni", "2h", 0.5, 0.5, 0.4017], ["Ni", "4i", 0, 0.5, 0.1084], ["Ni", "4i", 0, 0.5, 0.3037], ["Si", "2g", 0, 0, 0.206], ["Si", "2g", 0, 0, 0.4022]]}}, "values": {"formation_energy_eV_per_atom": -0.414, "energy_above_hull_meV_per_atom": 30, "cohesive_energy_eV_per_atom": 5.12, "band_gap_eV": 0.0, "states_at_fermi_level_per_eV_per_atom": 0.46, "unenhanced_sommerfeld_coefficient_mJ_per_K2_per_mol_of_atoms": 1.09, "density_g_per_cm3": 8.27, "volume_Å3_per_atom": 10.88, "magnetic_order": "none", "dimensions_of_bonding": 3, "is_polar": false, "nearest_neighbours_Å": {"Ni–Si": 2.43, "Ni–Ni": 2.44, "Zr–Ni": 2.5}, "neighbours": {"Zr": "12 Ni (4 at 2.50 and 8 at 2.63 Å) [cuboctahedron]", "Ni1": "4 Zr at 2.50 Å and 8 Ni at 2.63 Å [cuboctahedron]", "Ni2 and Ni6": "4 Si at 2.45 Å and 8 Ni at 2.44 to 2.50 Å [cuboctahedron]", "Ni3 and Ni4": "8 Ni at 2.44 to 2.45 Å and 4 Si at 2.50 Å [cuboctahedron]", "Ni5": "2 Si at 2.43 Å, 8 Ni (2 at 2.44, 4 at 2.50 and 2 at 2.63 Å) and 2 Zr at 2.63 Å [cuboctahedron]", "Si1 and Si2": "12 Ni at 2.43 to 2.50 Å [cuboctahedron]"}, "shortest_distances_of_other_pairs_Å": {"Si–Si": 3.38, "Zr–Zr": 3.53, "Zr–Si": 3.63}, "lowest_mixture_of_other_formulas": [{"formula": "Ni3Si", "space_group": "Pm-3m", "share_of_atoms": 0.5, "formation_energy_eV_per_atom": -0.437, "structure_is_from": "the Materials Project"}, {"formula": "Zr2Ni14Si3", "space_group": "R-3m", "share_of_atoms": 0.475, "formation_energy_eV_per_atom": -0.475, "structure_is_by_analogy": true}, {"formula": "Ni", "share_of_atoms": 0.025}], "energy_above_that_mixture_meV_per_atom": 30}, "notes_on_the_results": {"notes": ["No lower state came from starting with parallel or opposed spins."]}, "run_times": {"relaxation_and_ground_state": ["The learned potential PET-OMat, first guess at the structure, which DFT may not use (20 atoms): 8 s on 4 vCPUs (Intel Xeon).", "r²SCAN single point, 11 runs (20 atoms): from 19 s (144 k-points, light settings) to 52 s (144 k-points, spin-polarised, light settings) on 4 vCPUs (Intel Xeon), summing to 7.7 min.", "r²SCAN single point, 2 runs (20 atoms): 31 s (144 k-points, spin-polarised, light settings) and 38 s (1,014 k-points) on 16 vCPUs (Intel Xeon).", "r²SCAN relaxation (20 atoms, 256 k-points, 5 steps): 24 s on 16 vCPUs (Intel Xeon).", "r²SCAN single point with band energies (20 atoms, 256 k-points, bands at 130 k-points): 25 s on 16 vCPUs (Intel Xeon).", "Together these used 63 vCPU-minutes."]}}